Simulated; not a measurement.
{"formula": "Rb2TiBr2Cl4", "space_group": "I4/mmm", "property": "effective masses", "method": {"name": "r²SCAN+rVV10 without spin–orbit coupling or phonons, as the bare bands' conductivity masses, averaged over each edge's carriers at 300 K", "program": "The DFT code and BoltzTraP2 26.3.1", "known_error": "In our tests against HSE06 with spin–orbit coupling, r²SCAN's mean masses were 8% off for the electrons of 12 semiconductors and 13% off for the holes of nine, which were mostly too light."}, "notes": ["A carrier's mass is the harmonic mean over directions.", "The distance to the next band is the least at one k-point, among the states within 0.1 eV of the edge.", "Spin–orbit coupling splits a degenerate valence top, and can make the holes' density-of-states mass lighter.", "Coordinates of k are in the reciprocal axes of the conventional cell.", "The remaining notes are on the crystal's structure and ground state.", "The gap of a halide in r²SCAN+rVV10 is typically 25 to 35% too narrow, by our tests."], "values": {"electron_mass_mₑ": 2.9, "electron_masses_by_direction_mₑ": {"in the ab plane": 4.0, "along c": 1.9}, "electron_density_of_states_mass_mₑ": 6.7, "effective_density_of_conduction_states_at_300_K_per_cm3": 4.3e+20, "conduction_bottom_at": "zone-boundary point k = (0.5, 0.5, 0)", "distance_to_the_next_conduction_band_eV": 0.0, "hole_mass_mₑ": 1.6, "hole_masses_by_direction_mₑ": {"in the ab plane": 2.3, "along c": 0.95}, "hole_density_of_states_mass_mₑ": 4.0, "effective_density_of_valence_states_at_300_K_per_cm3": 2e+20, "valence_top_at": "Γ", "distance_to_the_next_valence_band_eV": 0.0}, "structure": {"cell": {"a": 7.101, "c": 10.058}, "sites": [["Rb", "4d", 0, 0.5, 0.25], ["Ti", "2a", 0, 0, 0], ["Br", "4e", 0, 0, 0.2507], ["Cl", "8h", 0.2332, 0.2332, 0]], "relaxed_in": "r²SCAN+rVV10", "starting_structure": "a calculated one, made by putting other elements into a structure from the Materials Project or the Crystallography Open Database and relaxing it with the learned potential PET-OMat"}, "ground_state": {"method": "r²SCAN+rVV10", "program": "dft", "energy_above_hull_meV_per_atom": 3, "magnetic_order": "none"}, "notes_on_the_results": {"notes": ["Two bands meet at the valence top, to within 5 meV.", "The remaining notes are on the crystal's structure and ground state.", "The crystal's relaxation began in space group Fmmm with 9 atoms in the primitive cell, and ended within 0.03 Å of the higher symmetry of space group I4/mmm."]}, "run_times": {"this_property": ["r²SCAN+rVV10 single point with band energies, 2 runs (9 atoms, 4×4×4 k-mesh): 9 s (bands at 1 k-point) and 12 s (bands at 46 k-points) on 4 vCPUs (AMD EPYC).", "r²SCAN+rVV10 single point with band energies, 4 runs (9 atoms, 4×4×4 k-mesh): from 6 s (bands at 258 k-points) to 8 s (bands at 320 k-points) on 16 vCPUs (AMD EPYC), summing to 28 s.", "BoltzTraP2, band interpolation and Boltzmann transport (9 atoms, 9 bands, 536 irreducible k-points): 7 s on 4 vCPUs (AMD EPYC).", "Together these used 9.3 vCPU-minutes."]}}